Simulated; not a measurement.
{"formula": "NbNiRu2", "space_group": "P4/mmm", "property": "orbital make-up of the electronic states", "method": {"name": "r²SCAN, with Löwdin's projections of the states", "program": "our DFT code", "known_error": "In our tests on 61 crystals, our DFT code and VASP agreed within 0.05 eV on a centre and 1 point on a share nine times in ten, but another choice of orbitals often changes a share by 10 to 60% of itself, and typically moves a centre by 0.1 eV, or by 0.3 for an early metal's d and 0.7 for a metal's p."}, "notes": ["Our DFT code projects the states on free atoms' orbitals, made orthogonal by Löwdin's method, and our own script averages over energy, so counts and shares are approximate.", "A shell's centre is the mean energy of the middle 80% of its filled states, over all its element's atoms, and its marks are the means around their 10% and 90% points. Its count includes its share of the bonds, so a formally empty shell has one too.", "Energies are from the Fermi level, and states are counted down to −12 eV, or −17 for Nb 4d. A shell may have gaps between its marks, so its centre is a mean and needn't be a level. Weight in a distant band can pull a mark far out, and the centre too.", "Densities of states are of both spins, and are converged to about 5%, except beside narrow peaks and in dips. Those at the Fermi level are averaged over about 0.1 eV, so beside a steep edge they take in its tail.", "The rest of the states lies in shells that aren't named, such as most elements' outer s, or in no orbital, as between the atoms. Most metals' empty p shells aren't projected on, so their neighbours' counts and shares take in part of that weight."], "structure": {"cell": {"a": 3.836, "c": 3.721}, "sites": [["Nb", "1a", 0, 0, 0], ["Ni", "1c", 0.5, 0.5, 0], ["Ru", "2e", 0, 0.5, 0.5]], "relaxed_in": "r²SCAN", "starting_structure": "a calculated one from the Alexandria database"}, "values": {"filled_shells": {"Nb 4d": {"electrons_per_atom": 4.1, "centre_eV": -3.07, "lower_mark_eV": -5.1, "upper_mark_eV": -0.8}, "Ni 3d": {"electrons_per_atom": 8.7, "centre_eV": -2.07, "lower_mark_eV": -3.9, "upper_mark_eV": -0.9}, "Ru 4d": {"electrons_per_atom": 7.3, "centre_eV": -2.77, "lower_mark_eV": -4.8, "upper_mark_eV": -0.6}}, "states_at_the_fermi_level_per_eV_per_atom": 0.81, "mean_states_per_eV_per_atom_in_ranges_from_the_fermi_level": {"−1.5 to 0 eV": 1.26, "−0.3 to 0 eV": 0.95, "0 to 0.3 eV": 0.57, "0 to 1.5 eV": 0.59}, "shares_at_the_fermi_level_percent": {"Ru 4d": 60, "Ni 3d": 14, "Nb 4d": 13, "the rest": 13}, "states_at_the_fermi_level_per_eV_per_atom_of_its_element": {"Nb 4d": 0.41, "Ni 3d": 0.44, "Ru 4d": 0.98}}, "ground_state": {"method": "r²SCAN", "program": "our DFT code", "energy_above_hull_meV_per_atom": 0, "magnetic_order": "none"}, "notes_on_the_results": {"notes": ["Within 1.5 eV of the Fermi level the density of states, per eV and atom and averaged over about 0.1 eV, is highest (1.73) at −1.15 eV. Within 1.5 eV of the Fermi level it is lowest (0.27) at +1.10 eV."]}, "run_times": {"this_property": ["Our DFT code, r²SCAN single point with density of states (4 atoms, 810 k-points, 5,202-point k-mesh for the density of states): 25 s on 4 vCPUs (AMD EPYC)."]}}